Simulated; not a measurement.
{"formula": "Ta2Ge", "space_group": "Pnma", "property": "dilute substitutional solute", "of": {"solute": "Ga"}, "method": {"name": "r²SCAN supercell, relaxed in a fixed cell and corrected for its strain", "program": "dft", "known_error": "In pure non-magnetic metals, plain r²SCAN missed 22 measured heats of solution by 0.13 eV on average and up to 0.5, 32 changes of volume by 0.6 Å³ and up to 3.8, with transition metals' the worst, and 18 bindings with a vacancy by 0.07 eV and up to 0.2, and all three heats at saturation were 0.3 to 0.7 eV too high; no compound was checked."}, "notes": ["One atom of Ga took the place of one of Ge or Ta in a supercell of 48 atoms that repeats every 9.8 Å, and the atoms were relaxed in the fixed cell. Each of three unlike sites was calculated.", "An element's sites are numbered in the order in which the structure lists them.", "The values leave out spin–orbit coupling."], "values": {"replaces": "Ge", "heat_of_solution_from_its_element_eV": -0.71, "chemical_potential_of_the_replaced_atom_for_that_heat_from_its_element_eV": -0.87, "heat_of_solution_at_saturation_eV": 0.17, "change_of_volume_Å3_per_solute_atom": 0.2}, "structure": {"cell": {"a": 6.804, "b": 3.522, "c": 8.443}, "sites": [["Ta", "4c", 0.0444, 0.25, 0.169], ["Ta", "4c", 0.1393, 0.25, 0.563], ["Ge", "4c", 0.2493, 0.25, 0.8584]], "relaxed_in": "r²SCAN", "starting_structure": "a calculated one from the Open Quantum Materials Database"}, "ground_state": {"method": "r²SCAN", "program": "dft", "energy_above_hull_meV_per_atom": 6, "magnetic_order": "none"}, "notes_on_the_results": {"notes": ["Its heat of solution on Ge is −0.71 eV, counted from α-Ga (space group Cmce), so dissolving it gives off heat. That is for the growth of the host that favours the solute most, with a chemical potential, counted from the element at 0 K, of −0.87 eV for Ge, in equilibrium with solid Ta₅Ge₃ from our own calculations and solid Ta₃Ge from the Materials Project. The heat would be 1.70 eV on Ta2 and 1.91 eV on Ta1, in the growth that favours each. At saturation the heat on Ge is 0.17 eV, with chemical potentials, counted from the elements at 0 K, of −0.88 eV for Ga and −0.87 eV for Ge, in equilibrium with solid Ta₅Ge₃ from our own calculations and solid Ta₅GaGe₂ (structure by analogy). That heat depends on how stable solid Ta₅Ge₃ and solid Ta₅GaGe₂ really are, for which only a predicted structure was used. The higher the heat at saturation, the less dissolves.", "With the Ga on Ge, relaxing moves the nearest atoms: 9 Ta by under 0.01 Å. The Ga stays on the site, and as nearest neighbours has 9 Ta at 2.59 to 2.95 Å. By the cell's stress and the host's bulk modulus, each atom of Ga would hardly change the crystal's volume, by 0.2 Å³. This state has no moments, and no run started with one on the solute.", "On Ta2 the Ga would change the volume by −2.1 Å³, and has 4 Ge at 2.52 to 2.74 Å and 4 Ta at 2.77 to 2.89 Å. On Ta1 it would change the volume by +3.0 Å³, ends 0.71 Å off the site, and has 3 Ge at 2.61 to 2.69 Å and 5 Ta at 2.81 to 2.94 Å.", "No site between the atoms was calculated. Each cell was relaxed again after the Ga had been pushed 0.3 Å off its place, so that no symmetry could hold it. That gained no more than 0.02 eV. A lower form may still have been missed. Zero-point motion and the entropy of vibrations are left out."]}, "run_times": {"this_property": ["Choice of a supercell: 3 s on 16 vCPUs (AMD EPYC).", "r²SCAN single point, 9 runs: from 12 s (12 atoms, 864 k-points) to 6.0 min (48 atoms, 6×6×6 k-mesh) on 16 vCPUs, summing to 19 min.", "r²SCAN relaxation in a fixed cell, 9 runs (48 atoms, 3×3×3 k-mesh): from 28 s to 82 s (both of those: 5 steps) on 16 vCPUs, summing to 7.3 min.", "Together these used 7.0 vCPU-hours.", "Its runs, timed or not, include those on the perfect crystal, but not any shared ones behind its elements' energies and its competing phases."]}}